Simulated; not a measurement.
{"formula": "VCl3", "space_group": "R-3", "property": "relaxed structure and ground state", "method": {"name": "AM05", "program": "VASP 6.6.1", "in_general": "The crystal is relaxed with density functional theory in VASP, a plane-wave PAW code, using AM05, a GGA functional, with spin. DFT starts from a learned potential's guess (PET-MAD or PET-OMat) where that lies near the starting structure, and from the starting structure too where the guess goes far. A few collinear magnetic orders are tried wherever a moment survives, and the relaxation keeps the starting symmetry unless such an order lowers it. All this is at 0 K, for perfectly ordered crystals, without zero-point energy, spin–orbit coupling, a Hubbard U or long-range dispersion forces. VASP gives the energies, forces and stresses, and our own optimiser moves the atoms and the cell, with the stress corrected for the finite cutoff.", "caveats": ["The ground state's runs didn't search the filling of the open d or f shell, so a state of lower energy, perhaps with a gap, may have been missed."]}, "caution": "Some of these results are doubtful; see the notes after them.", "structure": {"cell": {"a": 6.155, "c": 28.111}, "sites": [["V", "6c", 0, 0, 0.1667], ["Cl", "18f", 0, 0.3761, 0.4522]], "relaxed_in": "AM05", "starting_structure": "a measured one from the Crystallography Open Database", "before_relaxation": {"space_group": "R-3", "cell": {"a": 6.012, "c": 17.34}, "sites": [["V", "6c", 0, 0, 0.1667], ["Cl", "18f", 0, 0.3333, 0.422]]}}, "values": {"volume_Å3_per_atom": 38.42, "density_g_per_cm3": 1.7, "band_gap_eV": 0.0, "magnetic_order": "ferromagnetic", "net_spin_moment_μB_per_formula_unit": 2.0, "largest_atomic_spin_moment_μB": 1.72}, "measured": ["The calculation began from the structure of COD 1536707 (Klemm and Krose, Zeitschrift für anorganische und allgemeine Chemie 253, 218, 1947)."], "notes_on_the_results": {"notes": ["Relaxed VCl₃: space group R-3, 8 atoms in the primitive cell, 38.42 Å³ per atom, 1.70 g/cm³", "Neighbours: V has 6 Cl at 2.36 Å [VCl₆ octahedron, angles 82 to 98°]. Cl has 2 V at 2.36 Å (98° apart). The shortest V–V distance is 3.55 Å.", "The strongest bonds, judged by their lengths, form layers, and the shortest contact between those is Cl–Cl at 6.95 Å.", "This relaxation began from a learned potential's guess, far from the starting structure, from which the calculation couldn't be completed.", "Elemental Cl couldn't be calculated in AM05, so there is no formation energy.", "Magnetism: undecided, since no order with opposed spins converged. The results here are for parallel spins, which make it ferromagnetic, with a net moment of 2.00 μB per formula unit (μ₀M = 0.152 T). The moments within atomic spheres, whose radii are about 0.4 of each atom's shortest bond and so grow with it, are V 1.72 μB.", "This is the lowest state found from two collinear starts (five more did not converge). On the structure relaxed from parallel spins, rougher runs with fewer k-points give the states these energies in meV per V: parallel, 0; no moments, +654.", "The V ions lie on a symmetry axis with their d level partly filled, and no run started from a Jahn–Teller distortion that alternates from ion to ion. So AM05 could have missed a gap that needs such a distortion, or an order of the orbitals or charges.", "Band gap (AM05): none, so it is a metal. The density of states at the Fermi level, averaged over about 0.1 eV, is 1.13 per eV per atom. Its spin polarisation is 100%, in favour of the majority spin. It is a half-metal: the minority spin has a gap of 3.64 eV, with the Fermi level 2.42 eV above the gap's lower edge."], "on_the_method": {"caveats": ["Its layers, chains or molecules are all but unbound in this functional, so its volume probably depends on where the relaxation stopped."]}}, "run_times": {"this_calculation": ["VASP, AM05 single point, 4 runs (8 atoms, light settings): from 29 s (3×3×3 k-mesh, spin-polarised) to 18 min (49 k-points, spin-polarised) on 16 vCPUs, summing to 27 min.", "The learned potential PET-OMat, finite-difference Hessian to precondition DFT's relaxation, 10 runs (8 atoms): 7 to 13 s each on 4 vCPUs, summing to 94 s.", "VASP, AM05 relaxation, 9 runs (8 atoms): from 17 min (50 k-points, spin-polarised, 16 steps) to 2.5 h (81 k-points, spin-polarised, 10 steps) on 16 vCPUs (AMD EPYC), summing to 11 h.", "VASP, AM05 relaxation, with its SCF unconverged, 2 runs (8 atoms, 32 k-points, spin-polarised): 22 to 70 min each on 16 vCPUs (AMD EPYC).", "VASP, check of an input that wasn't run, unfinished, 6 runs: 1 to 2 s each on 16 vCPUs (AMD EPYC), summing to 10 s.", "VASP, check of an input that wasn't run, unfinished, 4 runs: 1 to 2 s each on 32 vCPUs, summing to 5 s.", "VASP, AM05 single point, with its SCF unconverged, 10 runs (8 atoms, spin-polarised, light settings): from 17 min to 35 min (both of those: 32 k-points) on 16 vCPUs, summing to 4.1 h.", "VASP, AM05 single point, with its SCF unconverged, 8 runs (16 atoms, spin-polarised, light settings): from 19 min (25 k-points) to 78 min (64 k-points) on 32 vCPUs (AMD EPYC), summing to 6.3 h.", "VASP, AM05 single point with band energies (8 atoms, 196 k-points, bands at 98 k-points, spin-polarised): 39 min on 16 vCPUs (Intel Xeon).", "Together these used 489 vCPU-hours."]}}